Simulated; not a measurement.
{"formula": "MgTe", "space_group": "F-43m", "property": "surface energy and band edges", "of": {"face": "(3 3 1)", "terminations": ["Te, with Mg at 0.37 Å beneath it as cut", "Mg, with Te at 0.37 Å beneath it as cut"]}, "method": {"name": "r²SCAN+rVV10 on a slab", "program": "dft"}, "notes": ["The cut breaks 6.6 Mg–Te (2.79 Å) bonds per nm², for the two new faces together.", "The slab's two sides differ, so its energy and stress are their means, and any pair of numbers is in the order of the terminations.", "The slab is bare and stoichiometric. A learned potential (PET-OMat) chose its cut.", "The values leave out spin–orbit coupling.", "The remaining notes are on the crystal's structure and ground state.", "The gap in r²SCAN+rVV10 is typically 20 to 30% too narrow, by our tests.", "With spin–orbit coupling a gap in r²SCAN+rVV10 is usually too narrow, so it needn't be nearer the real one than the gap without."], "caution": "Some of these results are doubtful; see the notes after them.", "structure": {"cell": {"a": 6.441}, "sites": [["Mg", "4a", 0, 0, 0], ["Te", "4c", 0.25, 0.25, 0.25]], "relaxed_in": "r²SCAN+rVV10", "starting_structure": "a calculated one from the Open Quantum Materials Database", "slab": {"atoms": 30, "thickness_A": 22.2, "surface_cell": {"a": 4.55, "b": 10.18, "gamma": 77.1}}}, "values": {"mean_surface_energy_J_per_m2": null, "ionisation_energy_eV": null, "electron_affinity_eV": null}, "ground_state": {"method": "r²SCAN+rVV10", "program": "dft", "energy_above_hull_meV_per_atom": 0, "magnetic_order": "none"}, "notes_on_the_results": {"notes": ["As cut, the slab has an electric field inside, from a polar cut or from charge that passes between its sides, and it wasn't relaxed. Another termination of this face needn't have one. Such a field tilts a slab's levels, and makes its energy depend on its thickness. So its figures are unreliable, and none is given as a value."], "on_the_method": {"known_error": "None applies, since it gives no value."}}, "run_times": {"this_property": ["The learned potential PET-OMat, first guess at the structure, which DFT may not use (2 atoms): 10 s on 4 vCPUs (AMD EPYC).", "The learned potential PET-OMat, screening and relaxations of candidate slabs, 4 runs (at most 128 atoms): from 26 s (1 face) to 65 s (7 faces) on 16 vCPUs (AMD EPYC), summing to 3.1 min.", "r²SCAN+rVV10 relaxation in a fixed cell, 10 runs (cell with vacuum): from 11 s (14 atoms, 12 k-points, 4 steps) to 2.0 min (44 atoms, 6 k-points, 10 steps) on 16 vCPUs (AMD EPYC), summing to 9.2 min.", "r²SCAN+rVV10 single point, 10 runs: from 6 s (4 atoms, 128 k-points) to 41 s (20 atoms, 16 k-points, cell with vacuum) on 4 vCPUs, summing to 3.0 min.", "r²SCAN+rVV10 single point, 18 runs: from 15 s (2 atoms, 3,168 k-points) to 3.3 min (60 atoms, 35 k-points, cell with vacuum) on 16 vCPUs (AMD EPYC), summing to 17 min.", "r²SCAN+rVV10 single point with band energies, 5 runs (cell with vacuum): from 28 s (20 atoms, 20 k-points, bands at 22 k-points) to 2.7 min (60 atoms, 8 k-points, bands at 14 k-points) on 16 vCPUs (AMD EPYC), summing to 8.0 min.", "r²SCAN+rVV10 single point with band energies, 2 runs (2 atoms, bands at 1 k-point): 4 s (4×4×4 k-mesh) and 4 s (5×5×5 k-mesh) on 4 vCPUs (AMD EPYC).", "HSE06 single point (2 atoms, 4×4×4 k-mesh): 4 s on 16 vCPUs (AMD EPYC).", "HSE06 single point, 4 runs (cell with vacuum): from 70 s (14 atoms, 6 k-points) to 8.4 min (44 atoms, 2 k-points) on 16 vCPUs (AMD EPYC), summing to 21 min.", "HSE06 single point (44 atoms, 2 k-points, cell with vacuum): 8.1 min on 32 vCPUs (AMD EPYC).", "Together these used 20 vCPU-hours.", "These runs were for 6 cuts of its faces together."]}}